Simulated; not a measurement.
{"formula": "PbAl2Te4", "space_group": "P4/nbm", "property": "Bader charges", "method": {"name": "r²SCAN+rVV10, with Bader's analysis of the density", "program": "our DFT code", "known_error": "In our tests on over 100 crystals, our DFT code's and VASP's mean charges of an element differed by 0.01 e in the median, and by about 0.3 e at most, in perchlorates, where our DFT code's match a calculation with all the electrons."}, "notes": ["A Bader charge is not an oxidation state: in a salt it's usually smaller, and in an alloy it also counts how the atoms share the space.", "Our own script averages the atoms' charges, and gives any maximum of the density on a bond between two like atoms of a non-metal or metalloid to those atoms.", "The values leave out spin–orbit coupling.", "The remaining notes are on the crystal's structure and ground state.", "Without spin–orbit coupling, the gap in r²SCAN+rVV10 of a compound of Pb, Bi or Po can be far wider than the real one, as it is in PbTe and Bi₂Te₃.", "With spin–orbit coupling a gap in r²SCAN+rVV10 is usually too narrow, so it needn't be nearer the real one than the gap without."], "structure": {"origin_choice": 2, "cell": {"a": 8.17, "c": 6.709}, "sites": [["Pb", "2a", 0.25, 0.25, 0], ["Al", "2c", 0.75, 0.25, 0], ["Al", "2d", 0.75, 0.25, 0.5], ["Te", "8m", 0.074, 0.926, 0.248]], "relaxed_in": "r²SCAN+rVV10", "starting_structure": "a calculated one, made by putting other elements into a structure from the Materials Project or the Crystallography Open Database and relaxing it with the learned potential PET-OMat"}, "values": {"mean_charges_e": {"Pb": 0.91, "Al": 1.98, "Te": -1.22}, "mean_basin_volumes_Å3": {"Pb": 28.2, "Al": 8.1, "Te": 44.2}}, "ground_state": {"method": "r²SCAN+rVV10", "program": "our DFT code", "energy_above_hull_meV_per_atom": 15, "magnetic_order": "none"}, "run_times": {"this_property": ["Our DFT code, r²SCAN+rVV10 single point with Bader charges (14 atoms, 96 k-points): 44 s on 4 vCPUs (Intel Xeon)."]}}